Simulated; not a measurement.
{"formula": "Ca3UO6", "space_group": "P2_1/c", "property": "spin–orbit splittings at the band edges", "method": {"name": "r²SCAN with spin–orbit coupling", "program": "dft", "known_error": "In our tests on 11 semiconductors with no atom heavier than tellurium, r²SCAN's split-off energies were typically 5% under the measured ones (in Carrier and Wei, arXiv:cond-mat/0403409), while its gaps are usually too narrow, and its spin splittings have had only one test against measurement (Sakano et al., arXiv:1205.3005)."}, "notes": ["The bands, and so the gap, were made self-consistent with spin–orbit coupling, with no atom moved.", "The crystal has an inversion, which with time reversal keeps every level twofold, so no band's spins are split.", "Coordinates of k are in the reciprocal axes of the conventional cell.", "The remaining notes are on the crystal's structure and ground state.", "A real form can lie above another if it is made at high pressure or temperature. DFT can also misrank two forms, as r²SCAN puts rutile above anatase, and hcp Co above bcc.", "Where empty 5f levels set the gap, that in r²SCAN can be far narrower than a hybrid functional's, and we haven't tested it against measurement.", "With spin–orbit coupling a gap in r²SCAN is usually too narrow, so it needn't be nearer the real one than the gap without."], "caution": "The crystal's structure or ground state is in some doubt; see the notes after the results.", "values": {"r²SCAN_gap_without_the_coupling_eV": 2.41, "r²SCAN_gap_with_the_coupling_eV": 2.14, "valence_top_at": "Γ", "conduction_bottom_at": "zone-boundary point k = (0.5, 0, 0)", "valence_spin_splitting_meV": 0, "valence_spin_splitting_coefficient_α_eV_Å": 0, "conduction_spin_splitting_meV": 0, "conduction_spin_splitting_coefficient_α_eV_Å": 0}, "structure": {"cell": {"a": 5.713, "b": 5.954, "c": 10.013, "beta": 123.97}, "sites": [["Ca", "2a", 0, 0, 0], ["Ca", "4e", 0.224, 0.0541, 0.7409], ["U", "2d", 0.5, 0, 0.5], ["O", "4e", 0.1482, 0.1786, 0.4444], ["O", "4e", 0.2398, 0.7145, 0.4172], ["O", "4e", 0.3979, 0.0705, 0.2677]], "relaxed_in": "r²SCAN", "starting_structure": "a calculated one from the Materials Project"}, "ground_state": {"method": "r²SCAN", "program": "dft", "energy_above_hull_meV_per_atom": 25, "magnetic_order": "none"}, "notes_on_the_results": {"notes": ["Without the coupling, neither edge is a threefold level that lies clear of the other bands, so no split-off energy is given.", "The remaining notes are on the crystal's structure and ground state.", "The crystal lies 25 meV per atom above another structure of this formula, one from the Materials Project in space group R-3."]}, "run_times": {"this_property": ["r²SCAN+SOC single point with band energies (20 atoms, 36 k-points, with a search for the band edges over many further k-points): 16 s on 16 vCPUs (AMD EPYC)."]}}